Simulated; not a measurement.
{"material": "amorphous SiO₂/largely crystalline HfO₂ with an oxide layer of 75% Sc and 25% Y", "family": "dipole layers between amorphous silica and largely crystalline hafnia", "design": {"dopant": "Y", "codopant": "Sc", "share": 75}, "added_cations_1e14_per_cm2": {"Sc": 5.44, "Y": 1.81}, "method": "Learned potentials made this structure. NEP89 quenched the two films, and PET-MAD relaxed them, and then, with every mass set to 25 u, melted the middle of the stack at 5000 K, held it at 3200 K for 4.5 ps, cooled it to 1400 K in 9 ps and then to 100 K, and relaxed it. r²SCAN at 500 eV (PAW, Γ point, dipole correction) then relaxed it for up to 12 steps, towards 0.12 eV/Å. Atoms tagged 0 stayed where the potentials put them, and those tagged 2 moved as one body. The undoped stacks' and crystalline oxides' values were calculated beforehand in the DFT code, with the same PAW files. A threshold shift is the vacuum step of a blank, which is the same stack with a layer of HfO₂, less this stack's.", "check_against_measurements": "This method missed its check: for six elements, differences between mean shifts were 0.32 V off, where 0.25 was allowed and predicting no change gives 0.44. That supports a large change's direction, and not its size. The other quantities are unchecked. Measured with Sc alone, in other stacks: −0.05 V for a whole film of its oxide, with fixed charge taken out (Adachi et al., ECS Transactions 11(4), 157, 2007). Measured with Y alone, in other stacks: −0.14 V for 0.1 nm of its oxide, and −0.22 V for 0.7 nm (Zheng et al., IEEE Transactions on Electron Devices, 2022).", "limits": "There is no silicon channel, gate metal or fixed charge, and the layer was put at the interface by hand. The potentials have no explicit long-range electrostatics. PET-MAD's energies favour large dipoles more than r²SCAN's do, so it probably exaggerates differences between layers. The slab's free faces can set its gap. The melt's height is fixed by an assumed volume for each oxide, which the added thickness mostly repeats.", "note": "This is one small glass. Its step scatters from glass to glass by 0.6 to 1.2 V, depending on the layer, so only the mean of many is a prediction. A state's shares are as the DFT code divides it among the atoms, and another division would give other shares.", "zero_of_the_shifts": "The blank only adds HfO₂ to HfO₂, which should shift nothing, yet its vacuum step lies 0.26 ± 0.05 V from that of the stack with no layer, for an unknown cause. So the zero of these shifts is unsure by about that much, and those from the blank were mostly more negative than the measured ones. This layer's mean shift is negative from the blank and positive from the stack with no layer, so the calculation doesn't show which way it moves a threshold.", "threshold_shift_of_all_cells_V": {"mean": -0.136, "standard_error": 0.066, "cells": 128, "mean_from_the_stack_with_no_layer": 0.129}, "r2SCAN": {"vacuum_step_hafnia_less_silica_eV": -1.27, "slab_gap_eV": 4.138, "highest_filled_state_shares": {"O": 0.93, "Si": 0.0, "Hf": 0.03, "Sc": 0.03, "Y": 0.0}, "lowest_empty_state_shares": {"O": 0.39, "Si": 0.0, "Hf": 0.58, "Sc": 0.02, "Y": 0.0}, "threshold_shift_V": -0.591, "largest_force_left_eV_per_angstrom": 0.369, "dopants": {"Sc": {"effective_coordination_number": 4.78, "oxygen_bond_angstrom": 2.05, "share_of_its_oxygens_on_Si": 0.43, "share_of_its_oxygens_on_Hf": 0.7}, "Y": {"effective_coordination_number": 6.48, "oxygen_bond_angstrom": 2.334, "share_of_its_oxygens_on_Si": 0.07, "share_of_its_oxygens_on_Hf": 1.0}}, "Si_O_Si_bridges": 41, "oxygens_on_one_Si": 14, "O_O_bonds": 0}, "structure_from_the_learned_potentials": {"cell_angstrom": [10.5, 10.5, 29.0], "elements": "O O O O Si O Si O O O O O Si O O Si Si Si O Si Si O O O Si O Si O O Si O O O Si O O O O O Si Si O O Si O O O O O Si Si O O O O O O Si Si O Si O O O Si Si O O Si O O Si O Hf Hf O O O O O O O O O O O O Hf O O Hf Hf O O O Hf Hf O O Hf O Hf Hf O Hf Hf Hf Hf O O Hf O Hf O O O O O O O O O O Hf O O O O Hf Hf Hf Hf O O O O Hf O Hf O O Hf O O Sc Sc O O Sc O O O O O O Y Sc Sc Y O O O O Sc", "tags": "01001111001000010100011011110001001000001110110010001011111100011010110121211222221112211222122211121112112111222212111121112122211212222221211111111111111111111111", "positions_angstrom": [[7.958, 3.794, 7.801], [6.183, 8.819, 10.29], [5.118, 6.359, 5.501], [9.864, 5.05, 6.25], [2.87, 9.8, 9.69], [0.914, 2.956, 10.021], [4.598, 4.235, 10.24], [5.825, 9.489, 13.024], [9.252, 0.925, 7.953], [0.346, 1.408, 5.82], [4.25, 3.606, 11.677], [6.62, 9.999, 7.815], [1.799, 3.466, 8.764], [5.679, 4.941, 7.59], [5.818, 0.955, 5.642], [0.197, 6.898, 12.061], [1.825, 1.175, 6.497], [5.798, 8.37, 11.837], [1.164, 7.209, 6.708], [4.845, 2.131, 6.193], [5.746, 4.946, 5.957], [6.014, 3.458, 9.818], [3.494, 4.304, 15.905], [1.703, 10.051, 6.503], [1.163, 1.424, 10.571], [4.366, 7.661, 11.844], [6.418, 5.442, 15.06], [7.16, 4.57, 12.019], [5.318, 7.782, 7.831], [0.31, 5.913, 7.282], [3.46, 8.271, 6.156], [1.768, 6.943, 11.678], [8.858, 8.914, 8.982], [5.643, 9.071, 8.764], [2.624, 9.306, 11.222], [2.117, 8.838, 8.581], [7.311, 4.863, 5.492], [4.976, 3.59, 5.441], [1.847, 2.175, 7.785], [2.095, 8.552, 6.983], [9.057, 7.356, 9.508], [9.419, 10.494, 12.928], [8.158, 0.666, 10.579], [9.296, 1.217, 6.323], [6.096, 3.877, 14.683], [3.302, 3.977, 9.291], [4.357, 10.012, 9.082], [9.771, 6.56, 8.308], [7.796, 6.371, 9.892], [6.4, 3.652, 8.274], [5.002, 7.804, 6.231], [8.697, 2.614, 5.747], [9.947, 7.576, 10.806], [8.28, 0.032, 5.774], [0.047, 0.327, 10.136], [6.992, 1.19, 13.016], [5.289, 5.702, 10.448], [9.143, 0.028, 9.349], [6.504, 10.465, 14.162], [10.214, 5.373, 12.226], [6.719, 10.214, 6.178], [3.318, 1.574, 5.919], [5.481, 2.404, 7.703], [9.168, 2.458, 12.62], [8.452, 1.043, 12.159], [8.514, 4.124, 6.305], [2.479, 0.86, 9.841], [6.064, 8.851, 5.553], [6.796, 5.896, 11.106], [6.835, 7.169, 12.131], [1.253, 4.799, 8.014], [2.847, 8.015, 12.224], [6.317, 2.36, 21.735], [0.838, 7.684, 17.79], [7.782, 2.358, 23.128], [7.739, 9.674, 14.84], [10.345, 4.1, 19.995], [1.064, 5.86, 21.739], [1.064, 9.365, 21.735], [1.067, 2.363, 21.745], [9.04, 9.373, 21.538], [3.828, 7.614, 23.494], [5.75, 0.726, 15.393], [9.897, 4.471, 15.18], [10.161, 5.727, 17.752], [6.634, 4.106, 23.557], [3.791, 9.374, 21.539], [3.19, 6.381, 14.956], [4.976, 0.605, 19.79], [3.826, 4.112, 23.505], [5.204, 7.608, 22.029], [7.787, 5.857, 23.127], [5.232, 2.527, 17.742], [1.389, 7.613, 23.547], [9.042, 2.361, 21.546], [5.198, 0.61, 22.027], [4.354, 2.559, 15.782], [7.439, 8.96, 18.347], [2.745, 1.737, 16.576], [10.448, 0.613, 22.03], [4.83, 9.205, 17.823], [9.659, 9.152, 14.599], [3.493, 9.317, 19.248], [6.64, 7.608, 23.553], [3.501, 5.736, 19.425], [1.291, 0.504, 17.317], [7.787, 9.362, 23.124], [3.788, 2.342, 19.338], [9.798, 7.752, 16.062], [10.312, 9.56, 17.851], [2.536, 5.86, 23.124], [6.314, 9.36, 21.739], [2.535, 2.362, 23.133], [9.074, 4.112, 23.501], [1.345, 2.882, 14.542], [1.383, 0.61, 23.556], [0.19, 2.229, 17.679], [2.621, 3.996, 18.797], [4.781, 5.91, 17.961], [8.061, 0.927, 18.867], [9.074, 0.61, 23.502], [9.994, 7.605, 19.665], [4.983, 4.094, 19.941], [9.091, 5.634, 19.475], [6.631, 0.61, 23.553], [2.283, 7.364, 19.257], [3.825, 0.613, 23.501], [1.386, 4.114, 23.559], [10.452, 7.613, 22.026], [9.031, 9.59, 19.359], [9.025, 5.921, 16.068], [10.45, 4.11, 22.033], [2.508, 0.737, 19.059], [9.041, 5.863, 21.542], [9.079, 7.614, 23.495], [3.794, 5.858, 21.541], [2.536, 9.365, 23.123], [3.792, 2.365, 21.547], [5.199, 4.107, 22.032], [10.324, 0.614, 19.991], [6.315, 5.856, 21.742], [9.461, 2.353, 19.296], [4.816, 7.666, 19.949], [7.243, 6.193, 19.127], [2.598, 3.366, 13.041], [8.947, 4.446, 13.246], [2.776, 8.063, 13.839], [8.118, 3.812, 18.768], [5.98, 7.563, 18.338], [2.64, 5.226, 13.554], [7.06, 5.45, 16.595], [1.445, 1.655, 12.15], [4.171, 2.309, 13.791], [5.21, 6.464, 14.939], [0.409, 0.089, 15.292], [6.249, 0.352, 17.834], [5.791, 3.039, 12.859], [0.293, 1.498, 13.77], [1.382, 3.963, 16.588], [1.837, 6.413, 16.472], [7.822, 5.888, 14.325], [10.328, 7.798, 13.352], [2.23, 9.18, 17.518], [6.276, 4.476, 18.369]]}, "structure_after_r2SCAN": {"cell_angstrom": [10.5, 10.5, 29.0], "elements": "O O O O Si O Si O O O O O Si O O Si Si Si O Si Si O O O Si O Si O O Si O O O Si O O O O O Si Si O O Si O O O O O Si Si O O O O O O Si Si O Si O O O Si Si O O Si O O Si O Hf Hf O O O O O O O O O O O O Hf O O Hf Hf O O O Hf Hf O O Hf O Hf Hf O Hf Hf Hf Hf O O Hf O Hf O O O O O O O O O O Hf O O O O Hf Hf Hf Hf O O O O Hf O Hf O O Hf O O Sc Sc O O Sc O O O O O O Y Sc Sc Y O O O O Sc", "tags": "01001111001000010100011011110001001000001110110010001011111100011010110121211222221112211222122211121112112111222212111121112122211212222221211111111111111111111111", "positions_angstrom": [[7.958, 3.794, 7.801], [6.233, 8.77, 10.244], [5.118, 6.359, 5.501], [9.864, 5.05, 6.25], [2.871, 9.779, 9.711], [0.924, 2.94, 10.02], [4.582, 4.221, 10.192], [5.766, 9.272, 12.937], [9.252, 0.925, 7.953], [0.346, 1.408, 5.82], [4.252, 3.646, 11.647], [6.62, 9.999, 7.815], [1.799, 3.466, 8.764], [5.679, 4.941, 7.59], [5.818, 0.955, 5.642], [0.244, 6.816, 11.913], [1.825, 1.175, 6.497], [5.781, 8.215, 11.722], [1.164, 7.209, 6.708], [4.845, 2.131, 6.193], [5.746, 4.946, 5.957], [5.969, 3.374, 9.799], [3.59, 3.938, 15.572], [1.703, 10.051, 6.503], [1.126, 1.4, 10.566], [4.346, 7.546, 11.598], [6.491, 5.137, 14.694], [7.207, 4.434, 11.736], [5.318, 7.782, 7.831], [0.31, 5.913, 7.282], [3.46, 8.271, 6.156], [1.804, 6.833, 11.484], [8.858, 8.914, 8.982], [5.643, 9.071, 8.764], [2.613, 9.26, 11.234], [2.117, 8.838, 8.581], [7.311, 4.863, 5.492], [4.976, 3.59, 5.441], [1.847, 2.175, 7.785], [2.095, 8.552, 6.983], [9.05, 7.364, 9.478], [9.472, 10.316, 12.9], [8.12, 0.532, 10.525], [9.296, 1.217, 6.323], [6.223, 3.575, 14.321], [3.3, 3.955, 9.249], [4.357, 10.012, 9.082], [9.771, 6.56, 8.308], [7.792, 6.368, 9.779], [6.4, 3.652, 8.274], [5.002, 7.804, 6.231], [8.697, 2.614, 5.747], [9.941, 7.606, 10.763], [8.28, 0.032, 5.774], [0.032, 0.306, 10.104], [7.041, 0.925, 12.931], [5.315, 5.663, 10.284], [9.137, -0.002, 9.313], [6.501, 10.224, 14.016], [10.223, 5.301, 11.932], [6.719, 10.214, 6.178], [3.318, 1.574, 5.919], [5.481, 2.404, 7.703], [9.164, 2.248, 12.435], [8.496, 0.814, 12.094], [8.514, 4.124, 6.305], [2.473, 0.84, 9.884], [6.064, 8.851, 5.553], [6.814, 5.811, 10.956], [6.813, 7.024, 12.041], [1.253, 4.799, 8.014], [2.863, 7.878, 12.108], [6.302, 1.886, 21.271], [0.795, 7.259, 17.467], [7.766, 1.884, 22.664], [7.729, 9.476, 14.766], [10.252, 3.638, 19.559], [1.049, 5.387, 21.274], [1.049, 8.891, 21.271], [1.052, 1.89, 21.281], [9.024, 8.9, 21.073], [3.813, 7.14, 23.03], [5.622, 0.414, 15.182], [9.974, 3.901, 14.722], [10.175, 5.209, 17.366], [6.619, 3.632, 23.093], [3.776, 8.901, 21.074], [3.211, 5.999, 14.742], [4.969, 0.155, 19.302], [3.811, 3.638, 23.04], [5.189, 7.135, 21.564], [7.771, 5.383, 22.662], [5.241, 2.141, 17.287], [1.374, 7.139, 23.083], [9.027, 1.887, 21.082], [5.183, 0.137, 21.563], [4.114, 2.062, 15.468], [7.392, 8.488, 17.876], [2.771, 1.411, 16.86], [10.433, 0.14, 21.566], [4.774, 8.716, 17.371], [9.688, 8.942, 14.543], [3.498, 8.831, 18.872], [6.624, 7.134, 23.089], [3.503, 5.324, 19.003], [1.092, 0.119, 17.499], [7.771, 8.888, 22.66], [3.74, 1.865, 18.816], [9.862, 7.257, 15.739], [10.144, 9.089, 17.396], [2.521, 5.387, 22.66], [6.298, 8.886, 21.274], [2.52, 1.888, 22.668], [9.059, 3.638, 23.037], [1.845, 2.299, 14.61], [1.367, 0.137, 23.092], [0.052, 1.904, 17.31], [2.542, 3.621, 18.484], [4.726, 5.47, 17.476], [7.956, 0.439, 18.566], [9.058, 0.136, 23.038], [9.952, 7.14, 19.23], [4.952, 3.637, 19.468], [9.004, 5.184, 19.032], [6.616, 0.137, 23.089], [2.262, 6.933, 18.934], [3.809, 0.14, 23.036], [1.37, 3.641, 23.095], [10.436, 7.14, 21.561], [8.906, 9.121, 18.929], [9.142, 5.424, 15.644], [10.435, 3.636, 21.569], [2.458, 0.207, 19.039], [9.026, 5.389, 21.077], [9.063, 7.141, 23.03], [3.778, 5.384, 21.077], [2.52, 8.891, 22.658], [3.776, 1.892, 21.082], [5.183, 3.633, 21.568], [10.374, 0.16, 19.388], [6.3, 5.382, 21.278], [9.297, 1.949, 18.888], [4.83, 7.187, 19.487], [7.162, 5.736, 18.748], [2.646, 3.109, 12.892], [8.969, 4.22, 12.809], [2.865, 7.758, 13.716], [8.043, 3.377, 18.273], [5.962, 7.077, 17.814], [2.366, 4.934, 13.435], [7.133, 5.16, 16.231], [1.318, 1.606, 12.156], [4.268, 1.962, 13.448], [5.244, 6.106, 14.551], [0.372, -0.103, 15.206], [6.195, -0.115, 17.405], [5.83, 2.769, 12.576], [0.23, 1.447, 13.91], [1.438, 3.602, 16.468], [1.897, 5.989, 16.277], [7.918, 5.596, 13.989], [10.457, 7.688, 13.235], [2.107, 8.823, 17.297], [6.193, 4.014, 17.866]]}, "run_times": ["melt and quench of 2 cells with the learned potential PET-MAD, 64 runs (164 atoms): 3,015 to 5,520 s each on 4 vCPUs (AMD EPYC, Intel Xeon).", "r²SCAN relaxation, 128 runs (164 atoms): 101 to 997 s each on 16 vCPUs (AMD EPYC, Intel Xeon).", "HSE06 single point, 4 runs (164 atoms): 421 to 898 s each on 16 vCPUs (AMD EPYC, Intel Xeon)."]}